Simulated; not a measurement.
{"formula": "Cs2CuF6", "space_group": "I4/mmm", "property": "electric field gradients and quadrupole couplings", "method": {"name": "r²SCAN", "program": "dft", "known_error": "In our tests on 74 crystals, none a known magnet or with a U, 83 quadrupole couplings lay typically 10% from the measured ones, but small ones can be far off, and in four salts with nearly degenerate d orbitals Fe's Mössbauer splittings were mostly 1.6 to 3 times too large."}, "notes": ["The gradients are for atoms at rest. Vzz is the tensor's principal value of largest size. A coupling is the size of eQVzz/h, for the isotope's tabulated quadrupole moment Q (Stone, IAEA, INDC(NDS)-0833, 2021). A site's number counts its element's sites in the structure's order.", "The gradients are those of the magnetic state, whose order, uneven filling of the orbitals or slight distortion can give a site a gradient or an asymmetry that the structure's symmetry forbids. Where it makes a site's atoms differ, the largest is given. An NQR line leaves out the hyperfine field of that order, which would split it.", "The remaining notes are on the crystal's structure and ground state.", "r²SCAN can choose the wrong magnetic order, or give one to a crystal that really has none."], "caution": "The crystal's structure or ground state is in some doubt; see the notes after the results.", "structure": {"cell": {"a": 6.425, "c": 8.615}, "sites": [["Cs", "4d", 0, 0.5, 0.25], ["Cu", "2a", 0, 0, 0], ["F", "4e", 0, 0, 0.2038], ["F", "8h", 0.2047, 0.2047, 0]], "relaxed_in": "r²SCAN", "starting_structure": "a measured one from the Crystallography Open Database"}, "values": {"sites": {"Cs": {"Vzz_1e21_V_per_m2": -0.4, "asymmetry": 0.0, "isotope": "133Cs", "quadrupole_coupling_size_MHz": 0.034, "highest_NQR_line_MHz": 0.007}, "Cu": {"Vzz_1e21_V_per_m2": 14.4, "asymmetry": 0.0, "Vzz_axis": "along c (towards a neighbouring F)", "isotope": "63Cu", "quadrupole_coupling_size_MHz": 76.6, "highest_NQR_line_MHz": 38.3}, "F1": {"Vzz_1e21_V_per_m2": 26.5, "asymmetry": 0.0}, "F2": {"Vzz_1e21_V_per_m2": 19.2, "asymmetry": 0.01}}}, "ground_state": {"method": "r²SCAN", "program": "dft", "energy_above_hull_meV_per_atom": 0, "magnetic_order": "ferromagnetic", "kind_of_order_is_decided_in_this_method": false}, "notes_on_the_results": {"notes": ["By Löwdin's projections, Cu's d orbitals hold 8.73 electrons, and dxy + dx²−y² − (dxz + dyz)/2 − dz² is +0.32, with z along the axis of Vzz. These counts move charge from anions to cations, so they compare only between sites with like neighbours, and to about 0.03 electron. A positive imbalance makes Vzz more positive, but uneven p orbitals, which aren't counted, often outweigh it.", "The remaining notes are on the crystal's structure and ground state.", "The crystal's relaxation began in space group Fm-3m with 9 atoms in the primitive cell, and didn't keep that symmetry.", "Learned potentials relaxed some other structures of this formula and put them higher, and DFT didn't calculate them, so one may still be lower.", "The magnetic order is undecided, since the lowest states are too close to rank with confidence.", "Without a U, the gap in r²SCAN of a compound with moments on an open d shell can be several times too narrow."]}, "run_times": {"this_property": ["r²SCAN single point with electric field gradients (9 atoms, 192 k-points, spin-polarised): 21 s on 4 vCPUs (AMD EPYC).", "r²SCAN single point (9 atoms, 192 k-points, spin-polarised): 22 s on 4 vCPUs (AMD EPYC).", "Together these used 2.9 vCPU-minutes."]}}